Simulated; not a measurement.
{"formula": "Pd8Cu2Sn", "space_group": "C2/m", "property": "optical response and colour of a metal", "method": {"name": "r²SCAN", "program": "dft", "known_error": "In our tests on 21 metals, its reflectance near 633 nm missed the measured one by 4 percentage points in the median, but by 19 to 28 in copper, TiN and AuAl₂, and in an earlier test by 38 in VN."}, "notes": ["The spectrum is that of independent particles, without local fields or spin–orbit coupling. The free electrons' damping isn't calculated, but taken as 0.1 eV. The transitions between bands are smeared by 0.1 eV, and their lifetimes, which would smooth peaks and dips, are left out.", "A reflectance is a flat surface's at normal incidence, and the colour is that of its mirror reflection in daylight. They and ε are means over polarisations. The film is free-standing and has that mean ε, and the sunlight is AM1.5G. The sphere is far smaller than the wavelength, and a value for a range is a mean over photon energy.", "The lowest plasmon is taken as the first energy at which ε₁ rises through zero with an ε₂ under 2, or under 5 if that zero is sharp."], "structure": {"cell": {"a": 13.833, "b": 3.975, "c": 6.146, "beta": 106.32}, "sites": [["Pd", "4i", 0.0977, 0, 0.4622], ["Pd", "4i", 0.1829, 0, 0.9173], ["Pd", "4i", 0.3563, 0, 0.8004], ["Pd", "4i", 0.4527, 0, 0.2721], ["Cu", "4i", 0.2733, 0, 0.3617], ["Sn", "2a", 0, 0, 0]], "relaxed_in": "r²SCAN", "starting_structure": "a calculated one from the Alexandria database"}, "values": {"unscreened_plasma_energy_of_free_electrons_eV": 4.14, "least_unscreened_plasma_energy_over_polarisations_eV": 3.74, "polarisation_of_plasmon_and_onset": "in the direction in which the crystal conducts best", "lowest_plasmon_eV": null, "interband_onset_eV": null, "reflectance_percent": {"450 nm": 57, "550 nm": 61, "633 nm": 64, "650 nm": 64}, "permittivity_at_633_nm": {"ε1": -9.2, "ε2": 19}, "interband_ε2": {"0.5 eV": 82, "0.75 eV": 62, "1 eV": 45, "1.25 eV": 34, "1.5 eV": 27, "2 eV": 19, "3 eV": 11, "5 eV": 5.5}, "plasmonic_quality_−ε1/ε2_at_633_nm": 0.47, "colour_CIELAB": {"L*": 82, "a*": 1, "b*": 4, "C*": 4}, "sunlight_absorbed_by_an_opaque_piece_percent": 33, "daylight_through_a_10_nm_film_percent": 25, "width_of_hyperbolic_range_eV": 0.0, "absorption_of_a_small_sphere_in_water_um2_per_um3": {"400 to 700 nm": 18, "700 to 1350 nm": 4.2}, "mean_interband_ε2_from_800_to_2500_nm": 48}, "ground_state": {"method": "r²SCAN", "program": "dft", "energy_above_hull_meV_per_atom": 13, "magnetic_order": "none"}, "notes_on_the_results": {"notes": ["The free electrons' plasma energy is 4.14 eV (4.6 at 52° from c, 4.0 at 36° from a and 3.7 along b). The plasmon is given for light polarised in the direction in which the crystal conducts best. That polarisation's ε₁ first rises through zero at 7.27 eV, but with an ε₂ of 3.0 that is too damped to count as a plasmon. With such a loss a zero counts only if its width is under a fifth of its energy, and this one's width is more than that energy. That polarisation has no plasmon up to 24 eV.", "For light polarised in the direction in which the crystal conducts best, the ε₂ of the transitions between bands is already over 1 at 0.3 eV, the lowest energy that is looked at, so no onset is given.", "At 633 nm, depending on the polarisation, the reflectance runs from 63 to 66%, a contrast of 3 points.", "The absorption of a small sphere of it in water has no strong, clear peak between 0.5 and 5 eV, but rises to 79 μm² per μm³ by 5 eV. The sphere's plasmon needs ε₁ near −3.5 and a small ε₂."]}, "run_times": {"this_property": ["r²SCAN single point with independent-particle optics (11 atoms, 432 k-points, 189 bands, k·p interpolation between the k-points): 1.9 min on 16 vCPUs (AMD EPYC)."]}}